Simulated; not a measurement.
{"material": "amorphous Hf₀.₆La₀.₄O₁.₈ on Si", "family": "amorphous insulators on silicon, germanium and other cubic channels", "design": {"channel": "Si", "host": "Hf", "guest": "La", "share": 0.4, "nitrogen": 0}, "what": "band alignment of amorphous Hf₀.₆La₀.₄O₁.₈ and Si(001), as the mean of 10 stacks", "method": "A stack is periodic, with two abrupt interfaces on Si(001), and has no native oxide, interlayer, hydrogen or fixed charge. The insulator has just enough extra anions to take the electrons of the faces' cut bonds. The insulator was melted and quenched between the faces by the learned potential PET-MAD, with every mass set to 25 u, under restraints that keep the channel whole, its back bonds free of anions, the anions apart and the film unpolarised. Then r²SCAN relaxed it for up to about eight steps at one k-point, with the channel's inner planes held, and lined up the two sides by the potentials at their atoms. The insulator's edges are medians over 6 cells of the glass alone, which PET-MAD quenched and r²SCAN relaxed. They are from PBE0 with 1/ε∞ of exact exchange, in one snapshot of PET-MAD's zero-point and 300 K vibrations. The channel's edges are HSE06's at r²SCAN's lattice, with the valence edge raised as spin–orbit coupling raises r²SCAN's. The code is our DFT code, but for the channel's lattice and spin–orbit shift and the glass's ε∞, which are VASP's. The optical permittivity is from r²SCAN in VASP.", "check_against_measurements": {"summary": "This method failed its check, against internal photoemission from one group on 12 channels and photoemission from seven groups on silicon. Between channels, a change in the insulator's conduction edge over the channel's valence edge was 0.68 eV off (root mean square), where 0.5 was allowed and predicting no change gives 0.70. A change of insulator was 0.69 eV off for electrons, against 0.64, and 0.87 for holes, against 0.92. Without silica, both were about twice as far off as predicting no change. Against internal photoemission, the conduction edges of insulators other than silica lay 0.5 eV too low on silicon, on average, and 0.5 eV too high on germanium. Barriers for holes were 0.7 eV too high on average, and Al₂O₃'s and HfO₂'s on silicon 0.9 to 2.3 eV too high. Nine of the alloy channels weren't compared, SiGe among them. The channel's gap, which the barrier for electrons subtracts, is unchecked, as are the density, the permittivity and the bonds.", "properties": {}}, "caveats": ["The potential feels no long-range field, and it sets where the ions near the interface end up, and so the interface's dipole. Melting eight pairs again in r²SCAN moved their mean barriers by up to 0.7 eV, and the standard errors leave that out.", "A stack has a gap if r²SCAN gives it over 0.3 eV at its one k-point. The others are averaged in, and the mean is unsound if they are the majority.", "By our own rule, a cell is partly crystallised if its cations' strongest Bragg peak is over half a perfect crystal's. Glassy ones have 0.15 to 0.4 of it, and some lie between.", "The hybrid's gaps of these glasses can miss those of real films by about 2 eV either way. Silica's is 9.9 eV against a measured 8.9 (Afanas'ev and Stesmans, 2000)."], "against_photoemission": "This very pair wasn't compared. In the check's HfO₂ on Si, the insulator's conduction edge over the channel's valence edge is 0.65 eV below the median of 3 series of measurements (whose values span 0.1 eV), and the barrier for holes is 1.12 eV above the median of 6 series of measurements (whose values span 0.6 eV). In the check's Hf₀.₇Si₀.₃O₂ on Si, the insulator's conduction edge over the channel's valence edge is 0.37 eV below the median of 2 series of measurements (whose values span 0.5 eV), and the barrier for holes is 1.20 eV above the median of 2 series of measurements (whose values span 0.6 eV). In the check's Hf₀.₉Si₀.₁O₂ on Si, the insulator's conduction edge over the channel's valence edge is 0.25 eV below one group's measured value, and the barrier for holes is 0.63 eV above one group's measured value. This design may miss by another amount.", "percent_of_stacks_with_a_gap": 100.0, "channel_gap_ev": 1.117, "values": {"electron_barrier_ev": 1.727, "hole_barrier_ev": 2.992, "insulator_gap_ev": 5.835, "density_g_cm3": 7.774, "optical_permittivity": 4.109}, "standard_errors_of_sampling": {"electron_barrier_ev": 0.08, "hole_barrier_ev": 0.079, "insulator_gap_ev": 0.103, "density_g_cm3": 0.041, "optical_permittivity": 0.019}, "standard_deviation_between_stacks_ev": 0.173, "with_the_glass_edges_from": {"r2scan": {"electron_barrier_ev": 1.214, "hole_barrier_ev": 2.038}, "hse06": {"electron_barrier_ev": 1.592, "hole_barrier_ev": 2.724}, "dielectric_dependent_pbe0_at_rest": {"electron_barrier_ev": 1.925, "hole_barrier_ev": 3.078}}, "partly_crystallised_but_counted_with_the_rest": {"stacks": "0 of 10", "cells_of_the_glass": "0 of 6"}, "definitions": "The barrier for holes is the channel's valence edge less the insulator's, and that for electrons is the insulator's conduction edge less the channel's. By our own rule, the glass's valence edge passes over one filled level for every 20 anions, which in oxides usually puts it 0.2 to 0.7 eV under the highest, and with nitrogen can put it further. Its conduction edge passes over up to as many empty levels that are spread over fewer than ten atoms.", "run_times": ["r²SCAN and HSE06 on the channel's crystal in our DFT code (8 atoms): 26 s on 16 vCPUs (Intel Xeon).", "melt, quench and vibrations of the glass with PET-MAD, 6 runs (98 atoms): 1,473 to 1,861 s each on 4 vCPUs (AMD EPYC).", "r²SCAN relaxation of the glass in our DFT code, 6 runs (98 atoms): 194 to 507 s each on 16 vCPUs (AMD EPYC, Intel Xeon).", "levels of the glass in our DFT code, once with HSE06 and twice with dielectric-dependent PBE0, 6 runs (98 atoms): 481 to 1,260 s each on 16 vCPUs (AMD EPYC, Intel Xeon).", "melt and quench of the insulator on the channel with PET-MAD, 10 runs (216 atoms): 485 to 1,063 s each on 16 vCPUs (AMD EPYC, Intel Xeon).", "r²SCAN relaxation of the stack in our DFT code, 10 runs (216 atoms): 216 to 613 s each on 16 vCPUs (Intel Xeon)."]}